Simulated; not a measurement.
{"formula": "NaAgPb2Cl6", "space_group": "R3", "property": "spin–orbit splittings at the band edges", "method": {"name": "r²SCAN with spin–orbit coupling", "program": "dft", "known_error": "In our tests on 11 semiconductors with no atom heavier than tellurium, r²SCAN's split-off energies were typically 5% under the measured ones (in Carrier and Wei, arXiv:cond-mat/0403409), while its gaps are usually too narrow, and its spin splittings have had only one test against measurement (Sakano et al., arXiv:1205.3005)."}, "notes": ["The bands, and so the gap, were made self-consistent with spin–orbit coupling, with no atom moved.", "Coordinates of k are in the reciprocal axes of the conventional cell.", "The remaining notes are on the crystal's structure and ground state.", "r²SCAN+rVV10 puts Cu's and Ag's filled d levels too high, so such a compound's gap is typically 1 to 2 eV too narrow, and can close.", "With spin–orbit coupling a gap in r²SCAN+rVV10 is usually too narrow, so it needn't be nearer the real one than the gap without."], "structure": {"cell": {"a": 7.206, "c": 18.291}, "sites": [["Na", "3a", 0, 0, 0], ["Ag", "3a", 0, 0, 0.4945], ["Pb", "3a", 0, 0, 0.2066], ["Pb", "3a", 0, 0, 0.7038], ["Cl", "9b", 0.0291, 0.7205, 0.5995], ["Cl", "9b", 0.0284, 0.3082, 0.1005]], "relaxed_in": "r²SCAN+rVV10", "starting_structure": "a calculated one from the Alexandria database"}, "values": {"r²SCAN_gap_without_the_coupling_eV": 3.81, "r²SCAN_gap_with_the_coupling_eV": 2.82, "valence_top_at": "near k = (0, 0.06, 0.57)", "conduction_bottom_at": "near k = (0.11, 0.11, 0)", "valence_spin_splitting_meV": 31, "conduction_spin_splitting_meV": 260, "conduction_spin_splitting_coefficient_α_eV_Å": 0.89}, "ground_state": {"method": "r²SCAN+rVV10", "program": "dft", "energy_above_hull_meV_per_atom": 49, "magnetic_order": "none"}, "notes_on_the_results": {"notes": ["Without the coupling, neither edge is a threefold level that lies clear of the other bands, so no split-off energy is given.", "Spins at the valence edge: the band's two branches lie 31 meV apart, with their spins roughly along [0 0 1]. The edge is a valley away from the k-points at which time reversal makes them meet, so it has no linear coefficient. Of such points the band comes nearest to the edge at Γ, 38 meV lower, near which its branches part by 2αk, with α of 0.34 eV Å along [0 0 1] and 0.06 across it.", "Spins at the conduction edge: the band's two branches lie 260 meV apart. The edge lies 0.194 Å⁻¹ from Γ, where time reversal makes them meet, and 95 meV lower than the band there. Near Γ they part by 2αk, with a linear coefficient α of 0.89 eV Å across [0 0 1] and next to nothing along it. The two branches carry next to no spin. What they have is about 8% of a full spin, and its share on one axis, 50%, doesn't count."]}, "run_times": {"this_property": ["r²SCAN single point, 2 runs (10 atoms): 10 s (50 k-points) and 17 s (5×5×5 k-mesh) on 4 vCPUs (Intel Xeon).", "r²SCAN single point with band energies, 4 runs (10 atoms, 50 k-points): from 14 s (bands at 15 k-points) to 28 s (bands at 52 k-points) on 4 vCPUs (Intel Xeon), summing to 86 s.", "r²SCAN+SOC single point with band energies (10 atoms, 50 k-points, with a search for the band edges over many further k-points): 30 s on 16 vCPUs (Intel Xeon).", "Together these used 16 vCPU-minutes."]}}